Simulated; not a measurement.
{"formula": "Sb2Se3", "space_group": "Pnma", "property": "the electronic and static permittivities, Born charges and optical vibrations at Γ", "method": {"name": "the dielectric response, starting from the crystal as relaxed in HSE06+D3", "program": "our DFT code", "as_run": ["Our DFT code calculated the response to a field and the vibrations at Γ by perturbation theory in HSE06+D3, for the relaxed crystal. The force constants come from a coarser k-mesh than usual, and are corrected by the change that r²SCAN shows between the two."], "in_general": "Perturbation theory gives the electronic permittivity and, except in most magnets, the Born charges. Where it can't take the ground state's functional, another stands in. Harmonic vibrations give the ions' part. Against measurements, r²SCAN's electronic permittivity was typically 5% off (HSE06's 2%), at worst 31% high or 66% low, and the top frequency 3%. Across 120 crystals, r²SCAN's static permittivity was typically 4% off below 20, and 21% above. Our DFT code gives the electrons' response and force constants. A repeat uses VASP. Our own scripts take slopes where runs give only forces or Berry phases, impose symmetry and sum rules, find the modes, and apply Gonze and Lee's formulas."}, "notes": ["Our DFT code calculated the response to a field and the vibrations at Γ by perturbation theory in HSE06+D3, for the relaxed crystal. The force constants come from a coarser k-mesh than usual, and are corrected by the change that r²SCAN shows between the two."], "caution": "Some of these results are doubtful; see the notes after them.", "structure": {"cell": {"a": 11.498, "b": 3.93, "c": 11.348}, "sites": [["Sb", "4c", 0.0235, 0.25, 0.1719], ["Sb", "4c", 0.3487, 0.25, 0.9608], ["Se", "4c", 0.0553, 0.25, 0.63], ["Se", "4c", 0.2158, 0.25, 0.3029], ["Se", "4c", 0.3714, 0.25, 0.5548]], "relaxed_in": "HSE06+D3", "starting_structure": "a measured one from the Crystallography Open Database"}, "values": {"electronic_permittivity": null, "static_permittivity": null, "refractive_index": null, "birefringence": null, "lowest_optical_vibration_at_Γ_in_cm⁻¹": null, "highest_vibration_at_Γ_without_the_longitudinal_shift_in_cm⁻¹": null, "highest_vibration_at_Γ_with_the_longitudinal_shift_in_cm⁻¹": null}, "notes_on_the_results": {"notes": ["This tool's values are printed only as calculated, and are too unsure to count as results. The response to a field didn't converge with the k-points of our usual mesh, and no finer one was run.", "Electronic permittivity ε∞, with the ions held: 10.44 along a, 17.38 along b and 17.10 along c, with a mean of 14.97. Well below the gap and above the vibrations, the mean gives a refractive index of 3.870, and the birefringence is 0.939. Light that passes straight through the layers has indices of 4.136 and 4.170, which differ by 0.034.", "Born charges in e, as means over directions: Sb1 +5.33 (principal values +2.54, +5.71 and +7.75), Sb2 +5.07 (principal values +2.71, +4.92 and +7.57), Se1 −3.62 (principal values −4.91, −4.36 and −1.60), Se2 −3.13 (principal values −4.19, −3.68 and −1.52), Se3 −3.65 (principal values −4.73, −4.57 and −1.64).", "Static permittivity, with the ions free and the cell held: 14.4 along a, 97.5 along b and 113 along c, with a mean of 74.9. For a field straight across the layers it is 14.4. Of the 60.0 that the ions add to the mean, 18.1 comes from the vibration at 70 cm⁻¹ (kinetic energy 53% Se and 47% Sb), 16.5 from that at 91 cm⁻¹ (60% Se and 40% Sb) and 9.25 from that at 56 cm⁻¹ (81% Sb and 19% Se). The lowest vibration that adds 0.1 or more is at 46 cm⁻¹ (55% Sb and 45% Se), and adds 7.15. The polar vibrations' mean frequency, weighted by what each adds and taken over inverse squares, is 67 cm⁻¹.", "Optical vibrations at Γ, without the longitudinal shift, run from 26 to 237 cm⁻¹, and number 57. The lowest one's kinetic energy is 60% Sb and 40% Se, and the highest one's 59% Se and 41% Sb. With the field that a long polar wave brings, the highest frequency in any direction is 239 cm⁻¹."], "on_the_method": {"caveats": ["This tool's values are printed only as calculated, and are too unsure to count as results."]}}, "run_times": {"this_calculation": ["Our DFT code, HSE06+D3 DFPT Γ-point phonons with their ground state (20 atoms, 6 k-points): 25 min on 16 vCPUs (AMD EPYC).", "Our DFT code, r²SCAN DFPT Γ-point phonons with their ground state, 2 runs (20 atoms): 2.1 min (6 k-points) and 11 min (40 k-points) on 16 vCPUs (AMD EPYC).", "Our DFT code, HSE06 single point (20 atoms, 20 k-points): 2.5 min on 16 vCPUs (AMD EPYC).", "Our DFT code, HSE06 DFPT permittivity and Born charges with their ground state (20 atoms, 20 k-points): 20 min on 32 vCPUs (AMD EPYC).", "Our DFT code, r²SCAN DFPT permittivity and Born charges with their ground state (20 atoms, 20 k-points): 6.3 min on 16 vCPUs (Intel Xeon).", "Our DFT code, r²SCAN DFPT permittivity and Born charges with their ground state (20 atoms, 40 k-points, 1,280-point k-mesh for the field's response in a reduced basis): 14 min on 32 vCPUs (Intel Xeon).", "Together these used 31 vCPU-hours."]}}